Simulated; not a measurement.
{"formula": "RbAu3Se2", "space_group": "P-3m1", "property": "Seebeck coefficient against doping and temperature", "of": {"carriers": "electrons"}, "method": {"name": "Boltzmann equation at a constant relaxation time, on HSE06's bands with spin–orbit coupling, as our own script fitted them to its levels and r²SCAN's", "program": "The DFT code and BoltzTraP2 26.3.1", "known_error": "In our only tests with gaps over 1 eV in r²SCAN, on three oxides and TiCoSb, whose gaps reach 2.2 eV, it fell short of all 14 measured coefficients, typically by a third."}, "notes": ["BoltzTraP2 interpolated the bands from 151 k-points that symmetry leaves distinct, and misses further points near the edges by about 1 meV.", "Each mass is that of one parabolic band with as many electrons and the same conductivity or Seebeck coefficient.", "The values without an axis are for grains of all orientations side by side.", "While one sign of carrier conducts, the coefficient depends on how the relaxation time changes with energy, and not on its length. The second set of values has scattering in proportion to the density of states, which in doped crystals missed measurements by more, nearly always falling short, and sometimes had the wrong sign.", "Doping only moves the Fermi level in the static crystal's bands, which is crude at 10²¹ per cm³. Phonon drag and polarons are left out, and whether the crystal can be so doped or so heated isn't calculated.", "The remaining notes are on the crystal's structure and ground state.", "The gap in r²SCAN+rVV10 is typically 20 to 30% too narrow, by our tests.", "With spin–orbit coupling a gap in r²SCAN+rVV10 is usually too narrow, so it needn't be nearer the real one than the gap without."], "caution": "Some of these results are doubtful; see the notes after them.", "structure": {"cell": {"a": 6.076, "c": 5.223}, "sites": [["Rb", "1a", 0, 0, 0], ["Au", "3f", 0.5, 0, 0.5], ["Se", "2d", "1/3", "2/3", 0.1691]], "relaxed_in": "r²SCAN+rVV10", "starting_structure": "a measured one from the Crystallography Open Database"}, "values": {"net_doping_per_cm3": [1e+18, 1e+19, 1e+20, 1e+21], "seebeck_coefficient_microvolt_per_K": {"300 K": [-435, -240, -74, -37], "600 K": [-519, -322, -147, -72], "900 K": [-588, -391, -211, -100]}, "seebeck_coefficient_with_scattering_by_density_of_states_microvolt_per_K": {"300 K": [-407, -215, -51, -2], "600 K": [-477, -280, -92, -8], "900 K": [-518, -320, -129, -16]}, "seebeck_coefficient_by_axis_microvolt_per_K": {"a": {"300 K": [-433, -237, -69, -32], "600 K": [-511, -314, -136, -67], "900 K": [-574, -377, -196, -96]}, "c": {"300 K": [-449, -256, -94, -46], "600 K": [-557, -361, -187, -82], "900 K": [-638, -441, -257, -108]}}, "conductivity_over_relaxation_time_1e18_per_ohm_m_s": {"300 K": [0.061, 0.6, 5.9, 52], "600 K": [0.059, 0.59, 5.8, 51], "900 K": [0.057, 0.57, 5.6, 48]}, "conductivity_over_relaxation_time_by_axis_1e18_per_ohm_m_s": {"a": {"300 K": [0.078, 0.78, 7.2, 49], "600 K": [0.073, 0.73, 6.8, 48], "900 K": [0.067, 0.67, 6.3, 47]}, "c": {"300 K": [0.026, 0.26, 3.2, 57], "600 K": [0.031, 0.32, 3.7, 55], "900 K": [0.037, 0.38, 4.1, 52]}}, "undoped_seebeck_coefficient_microvolt_per_K": {"900 K": -93}, "undoped_seebeck_coefficient_with_scattering_by_density_of_states_microvolt_per_K": {"900 K": -267}, "undoped_seebeck_coefficient_by_axis_microvolt_per_K": {"a": {"900 K": -66}, "c": {"900 K": -202}}, "undoped_conductivity_over_relaxation_time_1e18_per_ohm_m_s": {"900 K": 0.00012}, "undoped_conductivity_over_relaxation_time_by_axis_1e18_per_ohm_m_s": {"a": {"900 K": 0.00015}, "c": {"900 K": 7.3e-05}}, "undoped_carriers_of_each_sign_per_cm3": {"900 K": 1200000000000000.0}, "fermi_level_above_the_conduction_band_bottom_eV": {"300 K": [-0.07, 0.0, 0.12, 0.43], "600 K": [-0.19, -0.07, 0.1, 0.42], "900 K": [-0.33, -0.15, 0.06, 0.4]}, "conductivity_mass_in_electron_masses": {"300 K": [0.46, 0.47, 0.48, 0.54], "600 K": [0.48, 0.48, 0.49, 0.56], "900 K": [0.49, 0.49, 0.5, 0.58]}, "seebeck_mass_in_electron_masses": {"300 K": [0.64, 0.62, 0.55, 1.2], "600 K": [0.61, 0.61, 0.64, 1.2], "900 K": [0.69, 0.7, 0.76, 1.2]}, "highest_power_factor_over_relaxation_time_1e10_W_per_m_K2_s": {"300 K": 7.2, "600 K": 26, "900 K": 48}, "doping_at_that_power_factor_per_cm3": {"300 K": 1e+21, "600 K": 1e+21, "900 K": 1e+21}, "seebeck_coefficient_at_that_power_factor_microvolt_per_K": {"300 K": -37, "600 K": -72, "900 K": -100}, "with_a_coefficient_of_at_least_100_microvolt_per_K": {"highest_power_factor_over_relaxation_time_1e10_W_per_m_K2_s": {"300 K": 4.1, "600 K": 20}, "doping_at_that_power_factor_per_cm3": {"300 K": 3e+19, "600 K": 4e+20}, "seebeck_coefficient_at_that_power_factor_microvolt_per_K": {"300 K": -153, "600 K": -100}}, "gap_of_these_bands_eV": 1.71}, "ground_state": {"method": "r²SCAN+rVV10", "program": "dft", "energy_above_hull_meV_per_atom": 24, "magnetic_order": "none"}, "notes_on_the_results": {"notes": ["The bands are r²SCAN's, corrected by a fit to HSE06's own levels at 40 k-points. Near the edges the fit misses a point that is left out of it by about 2 meV, on average.", "The bands have a gap of 1.71 eV, against a gap of 1.34 eV in r²SCAN with spin–orbit coupling.", "Within 0.3 eV of their bottom, the conduction bands have minima at a point near k = (0, 0, 0.08) (2 valleys) and at M (3 valleys, 0.23 eV higher). Here k is in the reciprocal axes of the conventional cell. Valleys with a barrier of under 15 meV between them count as one.", "The undoped values hang on the gap, and the coefficient above all on the assumption that electrons and holes have the same relaxation time. At 900 K they hold only for a perfect crystal, since a real one's defects can outnumber so few carriers. At 900 K the coefficient can be tens of μV/K off, since the sums count no state over 18 kT from the Fermi level. At 300 and 600 K the gap is too wide for the sums to give them.", "The highest power factor is sought among the dopings of 10¹⁷ to 10²¹ per cm³ that give the coefficient the carriers' own sign, and leave the Fermi level within 0.5 eV of the gap. At 300, 600 and 900 K it is still rising at one of those limits. At 300 and 600 K its coefficient is under 100 μV/K in size, so the carriers' own conduction of heat would leave a poor thermoelectric."]}, "run_times": {"this_property": ["r²SCAN single point, 2 runs (6 atoms): 5 s (80 k-points) and 10 s (252 k-points) on 4 vCPUs (AMD EPYC).", "r²SCAN single point with band energies, 2 runs (6 atoms, 80 k-points): 10 s (bands at 16 k-points) and 11 s (bands at 53 k-points) on 4 vCPUs (AMD EPYC).", "r²SCAN+SOC single point with band energies, 3 runs (6 atoms, 80 k-points): from 15 s (bands at 37 k-points) to 31 s (bands at 122 k-points) on 16 vCPUs (Intel Xeon), summing to 62 s.", "r²SCAN+SOC single point with band energies, 3 runs (6 atoms, 80 k-points): from 22 s (bands at 4 k-points) to 27 s (bands at 10 k-points) on 4 vCPUs (Intel Xeon), summing to 73 s.", "Gaussian-process model of a hybrid's correction to the bands, 3 runs: 1 to 2 s each on 4 vCPUs (AMD EPYC), summing to 5 s.", "HSE06+SOC single point with band energies, 2 runs (6 atoms, 36 k-points, light settings): 50 s (bands at 12 k-points) and 3.8 min (bands at 18 k-points) on 16 vCPUs.", "BoltzTraP2, band interpolation and Boltzmann transport (6 atoms, 4 bands, 151 irreducible k-points): 5 s on 4 vCPUs (AMD EPYC).", "BoltzTraP2, band interpolation and search for valleys (6 atoms, 4 bands, 151 irreducible k-points): 3 s on 4 vCPUs (AMD EPYC).", "Together these used 98 vCPU-minutes."]}}